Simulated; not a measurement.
{"formula": "Li2VO(SO4)2", "space_group": "I4cm", "property": "band gap and magnetic moments under pressure", "method": {"name": "r²SCAN+U (U = 1 eV on V), from cells of slightly less and more volume with the shape and atoms relaxed, at 0 K", "program": "dft", "known_error": "In our tests of r²SCAN on nine mostly stiff crystals without moments, the gap's dE/d ln V was on average 1.0 eV from the measured one and its dE/dP 7 meV per GPa, though a soft crystal's error per GPa can be many times that, and those tests say nothing of a magnet's slopes."}, "notes": ["The remaining notes are on the crystal's structure and ground state.", "r²SCAN+U can choose the wrong magnetic order, or give one to a crystal that really has none.", "A U can give moments to a compound with one d electron that really has none, as it does the metal SrVO₃, and VO₂, whose ions really pair."], "caution": "Some of these results are doubtful; see the notes after them.", "structure": {"cell": {"a": 8.809, "c": 8.732}, "sites": [["Li", "8c", 0.1116, 0.6116, 0], ["V", "4a", 0, 0, 0.1669], ["S", "8c", 0.1953, 0.6953, 0.6426], ["O", "4a", 0, 0, 0.3476], ["O", "8c", 0.1104, 0.6104, 0.5274], ["O", "8c", 0.1552, 0.6552, 0.7969], ["O", "16d", 0.1366, 0.1755, 0.6142]], "relaxed_in": "r²SCAN+U (U = 1 eV on V)", "starting_structure": "a calculated one from the Materials Cloud three-dimensional crystals database, as copied in the data set Massive Atomic Diversity"}, "values": {"gap_slope_with_pressure_meV_per_GPa": -19.3, "gap_slope_with_log_volume_eV": 0.73, "least_direct_gap_slope_with_log_volume_eV": 0.72, "log_moment_slope_with_log_volume": 0.1, "hydrostatic_bulk_modulus_GPa": 38.0}, "ground_state": {"method": "r²SCAN+U", "program": "dft", "energy_above_hull_meV_per_atom": 1, "band_gap_eV": 3.05, "magnetic_order": "antiferromagnetic"}, "notes_on_the_results": {"notes": ["With 2% less and more volume (steps of 0.02 in ln V), and the shape and atoms relaxed, in the same magnetic order, the pressure changes by +0.78 and −0.74 GPa, which is a bulk modulus of 38.0 GPa. Each 1% of volume changes a by 0.12% and c by 0.75%.", "The r²SCAN+U gap changes by −16 meV when squeezed and by +13 meV when stretched, so dE/d ln V is 0.73 eV and dE/dP is −19.3 meV per GPa.", "The gap stays direct, so the least direct gap has nearly the same slope.", "The integral of the spin density's size, which is 0.10 μB per atom, changes by −0.21% when squeezed and by +0.19% when stretched, so d ln m/d ln V is 0.10.", "A slope of under 1 eV in the volume is within the method's error, so even its sign is unsure."]}, "run_times": {"this_property": ["r²SCAN+U relaxation in a fixed cell, 5 runs (28 atoms, 5×5×5 k-mesh, spin-polarised): from 32 s (2 steps) to 96 s (6 steps) on 16 vCPUs (AMD EPYC), summing to 4.8 min.", "r²SCAN+U single point with band energies, 3 runs (28 atoms, 5×5×5 k-mesh, bands at 16 k-points, spin-polarised): 23 to 25 s each on 16 vCPUs (AMD EPYC), summing to 72 s.", "Together these used 95 vCPU-minutes."]}}